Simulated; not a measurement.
{"formula": "V2Mn4Al3", "space_group": "P-3m1", "property": "electric field gradients and quadrupole couplings", "method": {"name": "r²SCAN", "program": "dft", "known_error": "In our tests on 74 crystals, none a known magnet or with a U, 83 quadrupole couplings lay typically 10% from the measured ones, but small ones can be far off, and in four salts with nearly degenerate d orbitals Fe's Mössbauer splittings were mostly 1.6 to 3 times too large."}, "notes": ["The gradients are for atoms at rest. Vzz is the tensor's principal value of largest size. A coupling is the size of eQVzz/h, for the isotope's tabulated quadrupole moment Q (Stone, IAEA, INDC(NDS)-0833, 2021). A site's number counts its element's sites in the structure's order.", "The gradients are those of the magnetic state, whose order, uneven filling of the orbitals or slight distortion can give a site a gradient or an asymmetry that the structure's symmetry forbids. Where it makes a site's atoms differ, the largest is given. An NQR line leaves out the hyperfine field of that order, which would split it.", "The remaining notes are on the crystal's structure and ground state.", "r²SCAN can give a metal moments that are too large, or that the real one lacks, and can choose the wrong order.", "r²SCAN's large moments on Mn made several metals' volumes over 5% too large in our tests."], "caution": "Some of these results are doubtful; see the notes after them.", "structure": {"cell": {"a": 4.28, "c": 7.915}, "sites": [["V", "2d", "1/3", "2/3", 0.2193], ["Mn", "2c", 0, 0, 0.3337], ["Mn", "2d", "1/3", "2/3", 0.8914], ["Al", "1a", 0, 0, 0], ["Al", "2d", "1/3", "2/3", 0.5671]], "relaxed_in": "r²SCAN", "starting_structure": "a calculated one from the Alexandria database"}, "values": {"sites": {"V": {"Vzz_1e21_V_per_m2": 1.35, "asymmetry": 0.0, "isotope": "51V", "quadrupole_coupling_size_MHz": 1.69, "highest_NQR_line_MHz": 0.363}, "Mn1": {"Vzz_1e21_V_per_m2": 0.6, "asymmetry": 0.0, "isotope": "55Mn", "quadrupole_coupling_size_MHz": 4.83, "highest_NQR_line_MHz": 1.45}, "Mn2": {"Vzz_1e21_V_per_m2": -0.54, "asymmetry": 0.0, "isotope": "55Mn", "quadrupole_coupling_size_MHz": 4.3, "highest_NQR_line_MHz": 1.29}, "Al1": {"Vzz_1e21_V_per_m2": 0.13, "asymmetry": 0.0, "Vzz_axis": "along c (towards a neighbouring Mn)", "isotope": "27Al", "quadrupole_coupling_size_MHz": 0.458, "highest_NQR_line_MHz": 0.137}, "Al2": {"Vzz_1e21_V_per_m2": -0.67, "asymmetry": 0.0, "Vzz_axis": "along c (along its bonds to Mn and V)", "isotope": "27Al", "quadrupole_coupling_size_MHz": 2.38, "highest_NQR_line_MHz": 0.714}}}, "ground_state": {"method": "r²SCAN", "program": "dft", "energy_above_hull_meV_per_atom": 15, "magnetic_order": "antiferromagnetic"}, "notes_on_the_results": {"notes": ["By Löwdin's projections, Al1's p orbital along the axis of Vzz holds 0.99 electrons, and the two across it 0.99 each on average; Al2's p orbital along the axis of Vzz holds 0.97 electrons, and the two across it 0.88 each on average. These counts move charge from anions to cations, so they compare only between sites with like neighbours, and to about 0.03 electron. In our tests an imbalance of under 0.2 electron followed the gradient poorly.", "At V, Mn1 and Mn2, a coarser mesh of k-points may change the gradient by up to a quarter, or by 0.04 × 10²¹ V/m² where it is small."]}, "run_times": {"this_property": ["r²SCAN single point with electric field gradients, 2 runs (18 atoms, spin-polarised): 35 s (450 k-points) and 65 s (900 k-points) on 16 vCPUs (AMD EPYC).", "r²SCAN single point (18 atoms, 450 k-points, spin-polarised): 47 s on 16 vCPUs (AMD EPYC).", "Together these used 39 vCPU-minutes."]}}